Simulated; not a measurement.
{"reaction": "[La(H₂O)₉]³⁺ + C₂H₆O₇P₂²⁻ ⇌ [La(C₂H₆O₇P₂)(H₂O)₆]⁺ + 3 H₂O", "what": "Binding of C₂H₆O₇P₂²⁻, to give La(III) with 1 × 1-hydroxyethane-1,1-diphosphonate, at a net charge of +1", "ligand": {"name": "1-hydroxyethane-1,1-diphosphonate", "as_a_neutral_molecule": "C₂H₈O₇P₂", "SMILES_without_its_movable_protons,_and_with_its_donors_numbered": "[O-:1]P([O-:2])(=[O:3])C(C)([O-:7])P([O-:4])([O-:5])=[O:6]"}, "about": "An equilibrium in water at 25 °C and infinite dilution, of the sort that decides what wet etches, cleans and polishes dissolve and keep in solution. A complex here has one central atom, and is given in its lowest form found, with whatever number of bound waters that has. Ions and ligands are crossed to fill series, so many of these species would really precipitate, polymerise or react further, or form too slowly to be seen, and none of that is considered.", "series": ["Binding of C₂H₆O₇P₂²⁻, to give M(III) with 1 × 1-hydroxyethane-1,1-diphosphonate, at a net charge of +1", "Binding of L, with a charge of −2, to give La(III) with 1 × L, at a net charge of +1", "Binding of C₂H₆O₇P₂²⁻, to give La(III) with n × 1-hydroxyethane-1,1-diphosphonate, at a net charge of +3 − 2n"], "method": {"solvent": "There are two models of the water, both inside a continuum. The fuller one gives each solute 12 explicit outer waters, beyond any that are bound to its centre. The other has no outer waters. The continuum has no hydrogen bonds, and hydrates small or highly charged ions too weakly, so without outer waters a reaction that neutralises charge is often too favourable by many powers of ten.", "structures": "The learned potential OrbMol-v2, with a cheap continuum and corrections from DFT, searched the number of bound waters, the donors, the protons' places, the shape and the conformation. The lowest forms were then relaxed in B3LYP-D4 by PySCF, in C-PCM water with SMD's radii, with def2-SVP on H to F, def2-TZVP on heavier atoms (less the main groups' f functions), and diffuse functions on N, chalcogens and halogens. They were ranked by their free energy in ωB97M-V, the main method, less 8 kJ/mol for each bound water, which is our estimate of its gain from outer waters. The lowest was given outer waters, as were any close second and any likely form with one or two more bound waters, which may last only among outer ones. The lowest of those was then taken, by that method and the potential's vibrations, or by DFT's own where those were in doubt. It's used in every method. The model with no outer waters uses the form from which that cluster was begun, which needn't be its own lowest. Except under its clusters, a species is described below as it is with no outer waters.", "outer_waters": "The learned potential searched about 250 arrangements of the outer waters on that form, and B3LYP-D4 relaxed the whole of the likeliest cluster in which the solute keeps its protons and ligands. Its vibrations are from one-sided differences of DFT's forces, less the potential's estimate of their anharmonic error. A solute X has the chemical potential of X(H₂O)₁₂, less that of (H₂O)₁₂ at a twelfth of the liquid's concentration. One minimum so stands for the liquid's many arrangements. Bound waters may come off as it relaxes, which leaves more than 12 outer ones, and those further ones are subtracted at water's own chemical potential. The solute's conformation isn't searched again among the waters, so it may keep an inner hydrogen bond that they would really open. A free ligand, or an ion with only water's ligands, usually has the mean of two or three independent searches. Any CCSD(T) value with outer waters is ωB97M-V's, plus what CCSD(T) changes in the reaction without them, in which each proton is for this counted as H₃O⁺ less H₂O. There is none if a species has another form among the waters.", "free_energies": "All methods share the terms for nuclear motion: a rigid rotor with B3LYP-D4's unscaled harmonic vibrations, from differences of its forces, with Grimme's free-rotor entropy for modes under about 100 cm⁻¹. Small imaginary wavenumbers, which waters' nearly free turns often give, count as real. The terms include the spin's multiplicity and the symmetry number, which for a complex and its clusters is that of its donors on the nearest ideal polyhedron, halved if it's chiral and its ligand isn't. A linear complex has the whole molecule's, if that is larger. Other forms, conformers and orbital degeneracy aren't counted. Solutes are at 1 mol/L, and water is the pure liquid.", "stand_ins": "So it searched again, with a closed-shell element standing in for the centre, for the forms and outer waters of [La(H₂O)₉]³⁺, and for the forms and outer waters of [La(C₂H₆O₇P₂)(H₂O)₆]⁺. DFT relaxed both results with the real element, and the second was taken if it was clearly lower or a new form.", "open_forms": "Where one of the free ligand's lowest forms was closed by a hydrogen bond from an acidic OH, its open conformers were searched too, and the lowest was also given outer waters, unless it lay far higher.", "energies": "Final energies are single points by PySCF, in the def2-TZVPD basis with density fitting, in SMD's continuum of water at 25 °C, with SMD18's radii for Br and I and at least 2 Å for each metal. Elements past Kr have def2's scalar-relativistic core potentials, and there is no other relativity, no spin–orbit coupling and no counterpoise correction. The second continuum is C-PCM, with 1.2 times the van der Waals radii (1.32 Å for H, and at least 2.4 Å for metals) and no surface tensions. The values in a vacuum are on the same structures. There most ions with two or more negative charges don't bind their last electrons, which only the basis holds in.", "water": "With outer waters, a water molecule's chemical potential is the step from (H₂O)₁₂ to (H₂O)₁₃, by the means of about 16 searches of each. Without them, it's that of one molecule in the continuum, at 55.34 mol/L.", "properties": "Charges, spins and Wiberg's bond orders are of ωB97M-V's orbitals in SMD, in intrinsic atomic orbitals that are built on the free atoms' Hartree–Fock orbitals. The frontier levels are that calculation's too, where the lowest empty one is often a diffuse state, and the dipole is about the centre of mass.", "tests": "Of 464 species that were searched again with twice the starts, 13 came out over 14 kJ/mol lower with outer waters, which is 2.5 powers of ten in a constant, and 13 as much higher. The largest fall was 25 kJ/mol. Of 925 searches of outer waters on ions that had several, 1 ended over 25 kJ/mol above their middle one, or the lower of two. Such a stray is left out, but wouldn't be noticed in a complex with a ligand, which nearly always has only one. In 189 reactions with no outer waters, ωB97M-V/def2-QZVPPD was 2.9 kJ/mol from the main method on average (4.2% of their free energies' mean size). In 189 reactions with no outer waters, ωB97M-V by Psi4 was 0.9 kJ/mol from the main method on average (1.3% of their free energies' mean size).", "runs": "The runs below include those on rival forms, whose warnings needn't apply to the forms that are used."}, "results": [{"model": "with 12 outer waters", "equation": "[La(H₂O)₉]³⁺ + C₂H₆O₇P₂²⁻ ⇌ [La(C₂H₆O₇P₂)(H₂O)₆]⁺ + 3 H₂O", "known_error": "Against 553 binding constants that were measured, or follow from measured constants, ωB97M-V's values with 12 outer waters were 2.5 powers of ten off on average (50% of their mean size), with a mean error of +1.8. The other methods' average misses were: PBE0-D3(BJ) 3.3, r²SCAN-D4 2.9, CCSD(T) 2.5 (on 131). Between like-charged cases that differ only in the ion or the ligand, the 2741 changes were off by 67% of their measured mean size, and 92% of the 1754 of a power of ten or more had the right sign. Within one oxidation state, the 2708 changes were off by 67% of their measured mean size, and 92% of the 1736 of a power of ten or more had the right sign. The check of ωB97M-V, whose marks were 2 powers of ten, 50% and 85%, was missed. For the 172 with a ligand that we class, like this one, as binding by two donors, the mean error was +2.3, with a standard deviation of 1.8. For the 22 with this case's charges, the mean error was +1.6, with a standard deviation of 1.7. For the 10 with this ion, the mean error was +0.7, with a standard deviation of 3.6. For the 5 with this ligand, the mean error was +2.5, with a standard deviation of 1.8.", "scatter": "Independent searches of one solute's outer waters scatter by about 6 kJ/mol, which here is a standard deviation of about 1.4 in the value.", "log₁₀ K of binding": {"ωB97M-V": 8.6, "PBE0-D3(BJ)": 11.8, "r²SCAN-D4": 8.9}, "agreement": "The 3 methods agree in sign, and span 3.2, or 37% of ωB97M-V's value. They share the structures and the model of the water, whose errors aren't in that spread."}, {"model": "with no outer waters", "equation": "[La(H₂O)₉]³⁺ + C₂H₆O₇P₂²⁻ ⇌ [La(C₂H₆O₇P₂)(H₂O)₆]⁺ + 3 H₂O", "known_error": "Against 553 binding constants that were measured, or follow from measured constants, ωB97M-V's values with no outer waters were 9.3 powers of ten off on average (185% of their mean size), with a mean error of +9.3. The other methods' average misses were: PBE0-D3(BJ) 10.0, r²SCAN-D4 10.1, LC-ωPBE-D3(BJ) 10.4, CCSD(T) 9.1 (on 188). Between like-charged cases that differ only in the ion or the ligand, the 2741 changes were off by 121% of their measured mean size, and 93% of the 1754 of a power of ten or more had the right sign. Within one oxidation state, the 2708 changes were off by 120% of their measured mean size, and 93% of the 1736 of a power of ten or more had the right sign. The check of ωB97M-V, whose marks were 2 powers of ten, 50% and 85%, was missed. For the 172 with a ligand that we class, like this one, as binding by two donors, the mean error was +9.8, with a standard deviation of 4.6. For the 22 with this case's charges, the mean error was +14.4, with a standard deviation of 6.3. For the 10 with this ion, the mean error was +6.9, with a standard deviation of 5.5. For the 5 with this ligand, the mean error was +17.5, with a standard deviation of 4.3.", "log₁₀ K of binding": {"ωB97M-V": 13.7, "PBE0-D3(BJ)": 15.2, "r²SCAN-D4": 13.2, "LC-ωPBE-D3(BJ)": 15.6}, "agreement": "The 4 methods agree in sign, and span 2.4, or 18% of ωB97M-V's value. They share the structures and the model of the water, whose errors aren't in that spread.", "in_another_continuum": {"ωB97M-V in C-PCM": 21.5}}], "free_energy's_parts_kJ_per_mol": {"ωB97M-V energy in a vacuum": -2077.5, "ωB97M-V SMD solvation": 2011.8, "B3LYP-D4 nuclear motion, with spin and symmetry": -12.5, "total with no outer waters": -78.2, "ωB97M-V change to the model with outer waters": 29.0, "total with 12 outer waters": -49.1}, "species": [{"species": "[La(H₂O)₉]³⁺", "spin": "singlet", "coordination_number": 9, "shape": "tricapped trigonal prismatic", "bonds_to_the_centre": [{"donor": "H₂O", "B3LYP-D4_lengths_Å": [2.641, 2.646, 2.65, 2.651, 2.655, 2.655, 2.656, 2.662, 2.664], "ωB97M-V_bond_orders": [0.26, 0.25, 0.25, 0.25, 0.25, 0.25, 0.24, 0.24, 0.24]}], "ωB97M-V_charges_e": {"La": 1.75, "H₂O, on average": 0.14}, "most_positive_proton": {"on": "O", "ωB97M-V_charge_e": 0.426, "B3LYP-D4_bond_length_Å": 0.97}, "ωB97M-V_levels_eV": {"highest filled": -12.187, "lowest empty": 0.184}, "ωB97M-V_dipole_D": 1.79, "ωB97M-V_SMD_solvation_energy_kJ_per_mol": -1807.2, "B3LYP-D4_zero_point_energy_kJ_per_mol": 554.2, "symmetry_number": 6, "searched": {"relaxations by the learned potential": 528, "constitutions ranked by DFT": 21, "forms that DFT began to relax": 13}, "other_forms": [{"form": "[La(H₂O)₈]³⁺", "spin": "singlet", "shape": "square antiprismatic", "donors": {"H₂O": 8}, "free_energy_above_it_with_no_outer_waters_kJ_per_mol": {"ωB97M-V": 7.3, "PBE0-D3(BJ)": 3.0, "r²SCAN-D4": 10.3, "LC-ωPBE-D3(BJ)": 1.9}}, {"form": "[La(H₂O)₁₀]³⁺", "spin": "singlet", "shape": "bicapped square antiprismatic", "donors": {"H₂O": 10}, "free_energy_above_it_with_no_outer_waters_kJ_per_mol": {"ωB97M-V": 26.3, "PBE0-D3(BJ)": 30.6, "r²SCAN-D4": 25.0, "LC-ωPBE-D3(BJ)": 33.5}}], "forms_compared_with_outer_waters": {"about": "Each is from its own search, and as DFT left it. Their free energies are by ωB97M-V and the learned potential's vibrations, and are unsure by about 10 kJ/mol. ", "forms": [{"form": "[La(H₂O)₉]³⁺", "spin": "singlet", "shape": "capped square antiprismatic", "donors": {"H₂O": 9}, "free_energy_kJ_per_mol": 0}, {"form": "[La(H₂O)₈]³⁺", "spin": "singlet", "shape": "dodecahedral", "donors": {"H₂O": 8}, "free_energy_kJ_per_mol": 6}]}, "its_clusters_with_outer_waters": [{"hydrogen_bonds_given_to_the_outer_waters": 17, "hydrogen_bonds_taken_from_them": 7, "ωB97M-V_charge_on_them_e": 0.63, "B3LYP-D4_bonds_to_the_centre_Å": {"H₂O": [2.608, 2.65, 2.668, 2.682, 2.689, 2.706, 2.726, 2.734, 2.77]}, "ωB97M-V_chemical_potential_less_that_with_no_outer_waters_kJ_per_mol": 7.0}, {"hydrogen_bonds_given_to_the_outer_waters": 17, "hydrogen_bonds_taken_from_them": 4, "ωB97M-V_charge_on_them_e": 0.75, "B3LYP-D4_bonds_to_the_centre_Å": {"H₂O": [2.608, 2.616, 2.645, 2.663, 2.668, 2.675, 2.704, 2.715, 2.719]}, "ωB97M-V_chemical_potential_less_that_with_no_outer_waters_kJ_per_mol": -7.0}]}, {"species": "C₂H₆O₇P₂²⁻", "spin": "singlet", "the_ligands'_movable_protons_are_on": {"phosphoryl O": 2, "alcohol O": 1}, "most_positive_proton": {"on": "O", "ωB97M-V_charge_e": 0.421, "B3LYP-D4_bond_length_Å": 0.972}, "ωB97M-V_most_negative_donor's_charge_e": -1.14, "ωB97M-V_levels_eV": {"highest filled": -9.209, "lowest empty": 0.97}, "ωB97M-V_dipole_D": 12.96, "ωB97M-V_SMD_solvation_energy_kJ_per_mol": -886.7, "B3LYP-D4_zero_point_energy_kJ_per_mol": 276.3, "symmetry_number": 1, "searched": {"relaxations by the learned potential": 528, "constitutions ranked by DFT": 3, "forms that DFT began to relax": 5}, "other_forms": [{"form": "C₂H₆O₇P₂²⁻", "spin": "singlet", "the_ligands'_movable_protons_are_on": {"phosphoryl O": 2, "alcohol O": 1}, "conformation": "closed by a hydrogen bond from an acidic OH to another of its oxygens", "free_energy_above_it_with_no_outer_waters_kJ_per_mol": {"ωB97M-V": -16.5, "PBE0-D3(BJ)": -21.4, "r²SCAN-D4": -20.1, "LC-ωPBE-D3(BJ)": -18.7}}], "forms_compared_with_outer_waters": {"about": "Each is from its own search, and as DFT left it. Their free energies are by ωB97M-V and the learned potential's vibrations, and are unsure by about 10 kJ/mol. ", "forms": [{"form": "C₂H₆O₇P₂²⁻", "spin": "singlet", "the_ligands'_movable_protons_are_on": {"phosphoryl O": 2, "alcohol O": 1}, "free_energy_kJ_per_mol": 0}, {"form": "C₂H₆O₇P₂²⁻", "spin": "singlet", "the_ligands'_movable_protons_are_on": {"phosphoryl O": 2, "alcohol O": 1}, "conformation": "closed by a hydrogen bond from an acidic OH to another of its oxygens", "free_energy_kJ_per_mol": 5}]}, "its_clusters_with_outer_waters": [{"hydrogen_bonds_given_to_the_outer_waters": 3, "hydrogen_bonds_taken_from_them": 12, "ωB97M-V_charge_on_them_e": -0.51, "ωB97M-V_chemical_potential_less_that_with_no_outer_waters_kJ_per_mol": -48.8}, {"hydrogen_bonds_given_to_the_outer_waters": 3, "hydrogen_bonds_taken_from_them": 10, "ωB97M-V_charge_on_them_e": -0.44, "ωB97M-V_chemical_potential_less_that_with_no_outer_waters_kJ_per_mol": -50.6}, {"hydrogen_bonds_given_to_the_outer_waters": 2, "hydrogen_bonds_taken_from_them": 11, "ωB97M-V_charge_on_them_e": -0.51, "ωB97M-V_chemical_potential_less_that_with_no_outer_waters_kJ_per_mol": -40.6}]}, {"species": "[La(C₂H₆O₇P₂)(H₂O)₆]⁺", "spin": "singlet", "coordination_number": 8, "shape": "square antiprismatic", "bonds_to_the_centre": [{"donor": "phosphoryl O of C₂H₆O₇P₂", "B3LYP-D4_lengths_Å": [2.477, 2.489], "ωB97M-V_bond_orders": [0.39, 0.37]}, {"donor": "H₂O", "B3LYP-D4_lengths_Å": [2.651, 2.652, 2.656, 2.656, 2.657, 2.664], "ωB97M-V_bond_orders": [0.25, 0.25, 0.25, 0.24, 0.24, 0.24]}], "ωB97M-V_charges_e": {"La": 1.7, "C₂H₆O₇P₂": -1.4, "H₂O, on average": 0.12}, "the_ligands'_movable_protons_are_on": {"phosphoryl O": 2, "alcohol O": 1}, "most_positive_proton": {"on": "O", "ωB97M-V_charge_e": 0.432, "B3LYP-D4_bond_length_Å": 0.973}, "ωB97M-V_levels_eV": {"highest filled": -9.837, "lowest empty": 0.33}, "ωB97M-V_dipole_D": 30.15, "ωB97M-V_SMD_solvation_energy_kJ_per_mol": -589.7, "B3LYP-D4_zero_point_energy_kJ_per_mol": 655.7, "symmetry_number": 1.0, "searched": {"relaxations by the learned potential": 1232, "constitutions ranked by DFT": 128, "forms that DFT began to relax": 23}, "other_forms": [{"form": "[La(C₂H₆O₇P₂)(H₂O)₇]⁺", "spin": "singlet", "shape": "capped square antiprismatic", "donors": {"phosphoryl O of C₂H₆O₇P₂": 2, "H₂O": 7}, "the_ligands'_movable_protons_are_on": {"phosphoryl O": 2, "alcohol O": 1}, "free_energy_above_it_with_no_outer_waters_kJ_per_mol": {"ωB97M-V": 3.2, "PBE0-D3(BJ)": 4.1, "r²SCAN-D4": -1.4, "LC-ωPBE-D3(BJ)": 8.8}}, {"form": "[La(C₂H₆O₇P₂)(H₂O)₆]⁺", "spin": "singlet", "shape": "dodecahedral", "donors": {"phosphoryl O of C₂H₆O₇P₂": 2, "H₂O": 6}, "the_ligands'_movable_protons_are_on": {"phosphoryl O": 2, "alcohol O": 1}, "free_energy_above_it_with_no_outer_waters_kJ_per_mol": {"ωB97M-V": 1.7, "PBE0-D3(BJ)": 0.1, "r²SCAN-D4": -0.7, "LC-ωPBE-D3(BJ)": 2.5}}, {"form": "[La(C₂H₆O₇P₂)(H₂O)₅]⁺", "spin": "singlet", "shape": "capped octahedral", "donors": {"phosphoryl O of C₂H₆O₇P₂": 2, "H₂O": 5}, "the_ligands'_movable_protons_are_on": {"phosphoryl O": 2, "alcohol O": 1}, "free_energy_above_it_with_no_outer_waters_kJ_per_mol": {"ωB97M-V": 0.6, "PBE0-D3(BJ)": -4.3, "r²SCAN-D4": 1.2, "LC-ωPBE-D3(BJ)": -4.2}}, {"form": "[La(C₂H₆O₇P₂)(H₂O)₅]⁺", "spin": "singlet", "shape": "dodecahedral", "donors": {"phosphoryl O of C₂H₆O₇P₂": 2, "alcohol OH of C₂H₆O₇P₂": 1, "H₂O": 5}, "the_ligands'_movable_protons_are_on": {"phosphoryl O": 2, "alcohol O, bound to the centre": 1}, "free_energy_above_it_with_no_outer_waters_kJ_per_mol": {"ωB97M-V": 6.5, "PBE0-D3(BJ)": 7.6, "r²SCAN-D4": 9.8, "LC-ωPBE-D3(BJ)": 3.6}}], "B3LYP-D4_harmonic_wavenumbers_cm⁻¹": "69i 26 43 50 60 66 68 74 78 81 86 89 93 105 107 108 115 127 153 169 171 180 196 212 215 218 221 224 234 238 244 250 251 258 263 264 277 282 286 290 300 302 334 345 347 351 361 387 390 424 437 441 444 464 476 492 524 533 632 758 772 787 818 843 914 987 994 1041 1058 1092 1099 1129 1176 1201 1311 1381 1434 1446 1561 1564 1566 1571 1591 1606 3042 3126 3150 3389 3433 3746 3747 3755 3758 3758 3758 3760 3810 3811 3836 3837 3838 3839", "B3LYP-D4_atoms_Å": "La 0.000 0.000 0.000; O -2.016 1.407 0.390; P -2.919 1.428 1.605; O -4.098 2.495 1.365; O -2.277 1.762 2.917; C -3.758 -0.216 1.720; C -5.018 -0.144 2.583; O -4.090 -0.578 0.361; P -2.569 -1.482 2.392; O -1.267 -1.372 1.627; O -3.275 -2.880 1.980; O -2.522 -1.445 3.881; H -5.757 0.521 2.113; H -4.787 0.239 3.585; H -5.465 -1.145 2.689; O -1.961 -1.205 -1.317; O 0.401 1.277 2.294; O 2.435 1.041 -0.218; O -0.217 1.662 -2.071; O 1.104 -1.193 -2.094; O 1.691 -1.769 1.032; H -4.510 2.448 0.485; H -4.744 -1.296 0.378; H -3.179 -3.105 1.038; H -2.137 -0.855 -2.204; H -2.767 -1.000 -0.786; H 0.846 0.749 2.974; H -0.495 1.482 2.660; H 2.605 1.836 0.312; H 2.713 1.273 -1.118; H -1.094 2.061 -2.184; H 0.008 1.291 -2.939; H 1.816 -1.817 -1.878; H 0.484 -1.699 -2.644; H 1.395 -2.167 1.866; H 2.597 -1.464 1.201", "forms_compared_with_outer_waters": {"about": "Each is from its own search, and as DFT left it. Their free energies are by ωB97M-V and the learned potential's vibrations, and are unsure by about 10 kJ/mol. ", "forms": [{"form": "[La(C₂H₆O₇P₂)(H₂O)₆]⁺", "spin": "singlet", "shape": "square antiprismatic", "donors": {"phosphoryl O of C₂H₆O₇P₂": 2, "H₂O": 6}, "the_ligands'_movable_protons_are_on": {"phosphoryl O": 2, "alcohol O": 1}, "free_energy_kJ_per_mol": 0}, {"form": "[La(C₂H₆O₇P₂)(H₂O)₇]⁺", "spin": "singlet", "shape": "capped square antiprismatic", "donors": {"phosphoryl O of C₂H₆O₇P₂": 2, "H₂O": 7}, "the_ligands'_movable_protons_are_on": {"phosphoryl O": 2, "alcohol O": 1}, "free_energy_kJ_per_mol": 5}]}, "its_clusters_with_outer_waters": [{"hydrogen_bonds_given_to_the_outer_waters": 12, "hydrogen_bonds_taken_from_them": 7, "ωB97M-V_charge_on_them_e": 0.35, "B3LYP-D4_bonds_to_the_centre_Å": {"phosphoryl O of C₂H₆O₇P₂": [2.479, 2.542], "H₂O": [2.63, 2.638, 2.646, 2.657, 2.664, 2.688]}, "ωB97M-V_chemical_potential_less_that_with_no_outer_waters_kJ_per_mol": -44.7}], "the_first_cluster's_B3LYP-D4_atoms_Å": "La 0.000 0.000 0.000; O -2.308 0.962 0.460; P -3.212 0.734 1.661; O -4.572 1.533 1.448; O -2.624 1.119 2.988; C -3.693 -1.057 1.690; C -4.933 -1.289 2.554; O -3.972 -1.411 0.315; P -2.259 -2.087 2.281; O -0.993 -1.591 1.622; O -2.597 -3.540 1.699; O -2.283 -2.156 3.779; H -5.797 -0.775 2.111; H -4.781 -0.912 3.573; H -5.159 -2.365 2.613; O -1.798 -1.443 -1.336; O 0.118 1.283 2.324; O 2.232 1.403 -0.113; O -0.333 1.439 -2.245; O 1.305 -1.195 -1.946; O 1.918 -1.347 1.229; H -5.016 1.322 0.572; H -4.312 -2.322 0.293; H -2.131 -3.752 0.838; H -2.100 -1.145 -2.224; H -2.604 -1.384 -0.770; H 0.652 0.721 2.934; H -0.795 1.274 2.688; H 2.228 2.066 -0.843; H 2.994 0.806 -0.266; H -1.280 1.700 -2.288; H -0.195 0.841 -3.017; H 1.374 -2.131 -1.662; H 0.817 -1.170 -2.796; H 1.896 -1.127 2.192; H 2.805 -1.085 0.891; O 1.517 -3.551 -0.415; H 0.573 -3.819 -0.465; H 1.569 -2.900 0.319; O 4.182 -0.626 -0.150; H 5.043 -0.529 0.283; H 4.228 -1.472 -0.664; O -1.252 -3.975 -0.579; H -1.448 -3.110 -1.026; H -1.597 -4.666 -1.164; O 4.112 -3.065 -1.411; H 4.115 -3.011 -2.379; H 3.208 -3.365 -1.177; O -0.070 -1.996 5.271; H -0.890 -2.083 4.712; H 0.250 -2.903 5.394; O 1.610 -0.508 3.800; H 1.025 -1.074 4.377; H 2.355 -0.232 4.355; O 1.734 3.231 -2.109; H 2.258 3.192 -2.923; H 0.937 2.677 -2.286; O -0.149 -0.500 -4.209; H 0.153 -0.327 -5.114; H -1.131 -0.537 -4.243; O -3.094 1.827 -1.947; H -3.314 2.770 -1.945; H -2.858 1.587 -1.011; O -5.528 0.676 -0.905; H -5.182 -0.214 -0.689; H -4.836 1.058 -1.484; O -3.484 0.690 5.547; H -3.202 0.839 4.613; H -3.863 1.536 5.826; O -2.824 -0.350 -3.662; H -3.649 -0.714 -4.015; H -3.061 0.481 -3.195"}], "run_times": ["a search by a learned potential (OrbMol-v2, with a cheap continuum), with single points by B3LYP-D4 in C-PCM water in PySCF, 2 runs (3 to 31 atoms): 18 to 610 s each on 8 vCPUs (AMD EPYC).", "relaxation of the likeliest forms by B3LYP-D4 in C-PCM water, in PySCF, 7 runs (17 to 31 atoms): 205 to 1,680 s each on 8 vCPUs (AMD EPYC, Intel Xeon).", "a search by a learned potential (OrbMol-v2, with a cheap continuum), with single points and forces by B3LYP-D4 in C-PCM water in PySCF (31 atoms): 472 s on 8 vCPUs (AMD EPYC).", "a search by a learned potential (OrbMol-v2, with a cheap continuum and a closed-shell stand-in for the centre), with single points by B3LYP-D4 in C-PCM water in PySCF (28 atoms): 480 s on 8 vCPUs (AMD EPYC).", "a search by a learned potential (OrbMol-v2, with a cheap continuum and a closed-shell stand-in for the centre), with single points and forces by B3LYP-D4 in C-PCM water in PySCF (31 atoms): 455 s on 8 vCPUs (Intel Xeon).", "relaxation of the likeliest forms by B3LYP-D4 in C-PCM water, in PySCF (3 atoms): 17 s on 4 vCPUs (AMD EPYC).", "vibrations by B3LYP-D4 in C-PCM water, in PySCF (3 atoms): 5 s on 4 vCPUs (AMD EPYC).", "def2-TZVPD single points in PySCF, in four functionals in SMD water, and in ωB97M-V also in C-PCM and a vacuum, 9 runs (3 to 28 atoms): 11 to 849 s each on 4 vCPUs (AMD EPYC, Intel Xeon).", "def2-TZVPD single points in PySCF, with no result as it ran out of memory, 2 runs: 41 to 49 s each on 4 vCPUs (AMD EPYC, Intel Xeon).", "def2-TZVPD single points in PySCF, in four functionals in SMD water, and in ωB97M-V also in C-PCM and a vacuum, 4 runs (31 to 33 atoms): 718 to 1,856 s each on 8 vCPUs (AMD EPYC, Intel Xeon).", "vibrations by B3LYP-D4 in C-PCM water, in PySCF, 6 runs (17 to 31 atoms): 278 to 1,394 s each on 16 vCPUs (AMD EPYC, Intel Xeon).", "a search of outer waters by a learned potential (OrbMol-v2, with a cheap continuum), 12 runs (53 to 75 atoms): 618 to 1,848 s each on 32 vCPUs (AMD EPYC, Intel Xeon).", "relaxation with outer waters by B3LYP-D4 in C-PCM water, in PySCF, 14 runs (53 to 64 atoms): 677 to 1,436 s each on 16 vCPUs (AMD EPYC, Intel Xeon).", "a search of outer waters by a learned potential (OrbMol-v2, with a cheap continuum), with a closed-shell stand-in for the centre, 6 runs (61 to 75 atoms): 1,634 to 3,139 s each on 32 vCPUs (AMD EPYC).", "def2-TZVPD single points in PySCF, in three functionals in SMD water, 10 runs (53 to 64 atoms): 619 to 1,331 s each on 32 vCPUs (AMD EPYC, Intel Xeon).", "vibrations with outer waters by B3LYP-D4 in C-PCM water, in PySCF, 18 runs (53 to 72 atoms): 1,894 to 4,815 s each on 32 vCPUs (AMD EPYC, Intel Xeon).", "a search by a learned potential (OrbMol-v2, with a cheap continuum), with single points by B3LYP-D4 in C-PCM water in PySCF (17 atoms): 123 s on 16 vCPUs (AMD EPYC).", "a search by a learned potential (OrbMol-v2, with a cheap continuum), with single points and forces by B3LYP-D4 in C-PCM water in PySCF, 3 runs (17 to 42 atoms): 117 to 2,352 s each on 16 vCPUs (AMD EPYC, Intel Xeon).", "relaxation of the likeliest forms by B3LYP-D4 in C-PCM water, in PySCF, 4 runs (39 to 42 atoms): 1,031 to 4,082 s each on 16 vCPUs (AMD EPYC).", "a search by a learned potential (OrbMol-v2, with a cheap continuum and a closed-shell stand-in for the centre), with single points and forces by B3LYP-D4 in C-PCM water in PySCF, 2 runs (42 atoms): 2,111 to 3,096 s each on 16 vCPUs (AMD EPYC).", "def2-TZVPD single points in PySCF, in four functionals in SMD water, and in ωB97M-V also in C-PCM and a vacuum, 9 runs (36 to 42 atoms): 997 to 1,702 s each on 16 vCPUs (AMD EPYC, Intel Xeon).", "vibrations by B3LYP-D4 in C-PCM water, in PySCF, 8 runs (33 to 39 atoms): 1,010 to 2,660 s each on 32 vCPUs (AMD EPYC, Intel Xeon).", "relaxation with outer waters by B3LYP-D4 in C-PCM water, in PySCF, 4 runs (72 to 75 atoms): 1,515 to 1,898 s each on 32 vCPUs (AMD EPYC, Intel Xeon).", "def2-TZVPD single points in PySCF, in three functionals in SMD water, 2 runs (72 to 75 atoms): 1,403 to 1,552 s each on 60 vCPUs (AMD EPYC, Intel Xeon)."]}